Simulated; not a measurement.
{"formula": "RbCuCrF6", "space_group": "C2", "property": "magnetic ground state among collinear orders", "method": {"name": "r²SCAN+U (U = 3 eV on Cu and 1 eV on Cr)", "program": "dft", "known_error": "On oxides and halides with a U in our tests, it told rightly whether a magnet has a net moment or is an antiferromagnet in 158 of 184, missed measured ordered moments by 0.3 μB on average, and gave an order to 10 of 11 that really have none. Its competing phases and elements may have used any of our builds. Put on one zero, their energies agreed within 0.13 meV per atom in nine of ten, but about one magnetic run in fifty ended in another state."}, "notes": ["The moments are spins alone, and a site's is that within a sphere whose radius is about 0.4 of its atom's shortest bond.", "A label such as F3 counts that element's sites, in the structure's order.", "The crystal's structure is within 0.1 Å of space group Imm2.", "In our tests on five chlorides and bromides, the gap in r²SCAN with a U was up to 1.5 eV too narrow. We have tested no fluoride, whose gap may be several eV too narrow."], "caution": "Some of these results are doubtful; see the notes after them.", "values": {"magnetic_order": "antiferromagnetic", "kind_of_order_is_decided_in_this_method": true, "net_moment_μB_per_formula_unit": 0.0, "site_moments_μB": {"Cu": [0.81, -0.81], "Cr": [2.39, -2.39], "F3": [0.09, -0.09]}, "list_of_orders": [{"order": "the ground state's order (spins opposed in half of the Cu–Cu pairs at 3.48 Å, 3/4 of the Cr–Cu pairs at 3.65 Å and half of the Cr–Cr pairs at 3.67 Å)", "energy_meV_per_magnetic_atom": -7.3}, {"order": "spins opposed in half of the Cu–Cu pairs at 3.48 Å, 3/4 of the Cr–Cu pairs at 3.65 Å and none of the Cr–Cr pairs at 3.67 Å", "energy_meV_per_magnetic_atom": -7.0}, {"order": "spins opposed in half of the Cu–Cu pairs at 3.48 Å, half of the Cr–Cu pairs at 3.65 Å and all of the Cr–Cr pairs at 3.67 Å", "energy_meV_per_magnetic_atom": -6.6}, {"order": "Cr opposed to Cu (spins opposed in none of the Cu–Cu pairs at 3.48 Å, all of the Cr–Cu pairs at 3.65 Å and none of the Cr–Cr pairs at 3.67 Å)", "energy_meV_per_magnetic_atom": -4.8}, {"order": "parallel spins", "energy_meV_per_magnetic_atom": 0}]}, "structure": {"cell": {"a": 10.084, "b": 10.533, "c": 6.972, "beta": 133.32}, "sites": [["Rb", "2a", 0, 0, 0], ["Rb", "2b", 0, 0.2652, 0.5], ["Cu", "4c", 0.0001, 0.6641, 0.2524], ["Cr", "4c", 0.2494, 0.9177, 0.749], ["F", "2a", 0, 0.3649, 0], ["F", "2a", 0, 0.728, 0], ["F", "2b", 0, 0.595, 0.5], ["F", "2b", 0, 0.9742, 0.5], ["F", "4c", 0.2034, 0.7955, 0.8981], ["F", "4c", 0.2068, 0.7994, 0.5067], ["F", "4c", 0.2122, 0.5429, 0.405], ["F", "4c", 0.2147, 0.5393, 0.018]], "relaxed_in": "r²SCAN+U (U = 3 eV on Cu and 1 eV on Cr)", "starting_structure": "a calculated one from the Materials Project"}, "ground_state": {"method": "r²SCAN+U", "program": "dft", "energy_above_hull_meV_per_atom": 16}, "notes_on_the_results": {"notes": ["By their coarse meshes of k-points, the list's energies can be several meV off.", "The crystal's relaxation began in space group Imma with 18 atoms in the primitive cell, and didn't keep that symmetry.", "The crystal lies 16 meV per atom above another structure of this formula, one built by analogy with a form of KCuCrF₆, in space group Pnma.", "Spins are parallel out to 3.45 Å, and opposed in all of the Cu–Cu pairs at 3.52 Å and in all of the Cr–Cu pairs at 3.63 Å. The pairs that F bridges at over 140° are Cr–F–Cr at 3.66 Å (144°), all parallel; and Cr–F–Cr at 3.68 Å (146°), all opposed.", "This is the lowest state found from 14 collinear starts. The list's distances and energies, per Cu or Cr atom, are from rougher runs with fewer k-points, on the structure relaxed from parallel spins. With the two compared states relaxed and with the full k-points, this state lies 9.2 meV per Cu or Cr atom below parallel spins. The list leaves out further states, from −5.0 up.", "The electrons with a U may settle in several states, and this is the lowest that a search found in this cell."]}}